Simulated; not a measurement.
{"formula": "La6Ga11TaO28", "space_group": "C2", "property": "electric field gradients and quadrupole couplings", "method": {"name": "r²SCAN", "program": "dft", "known_error": "In our tests on 74 crystals, 83 quadrupole couplings of various elements lay typically 10% from the measured ones, and within 25% four times in five, though small ones can be far off."}, "notes": ["The gradients are for atoms at rest. Vzz is the tensor's principal value of largest size. A coupling is the size of eQVzz/h, for the isotope's tabulated quadrupole moment Q (Stone, IAEA, INDC(NDS)-0833, 2021). A site's number counts its element's sites in the structure's order.", "Spin–orbit coupling is left out, which can move the gradients at and beside Ta. In our tests it moved some heavy elements' by next to nothing, and Bi's in Bi₂Se₃ by over half.", "The remaining notes are on the crystal's structure and ground state.", "In a wide-gap oxide of Ti, V, Nb, Ta, Mo or W, the gap in r²SCAN is typically 0 to 15% below the measured edge of absorption, by our tests."], "caution": "Some of these results are doubtful; see the notes after them.", "values": {"sites": {"La1": {"Vzz_1e21_V_per_m2": -12.4, "asymmetry": 0.58, "isotope": "139La", "quadrupole_coupling_size_MHz": 61.9, "highest_NQR_line_MHz": 12.8}, "La2": {"Vzz_1e21_V_per_m2": -7.46, "asymmetry": 0.87, "isotope": "139La", "quadrupole_coupling_size_MHz": 37.2, "highest_NQR_line_MHz": 7.32}, "La3": {"Vzz_1e21_V_per_m2": -11.8, "asymmetry": 0.46, "isotope": "139La", "quadrupole_coupling_size_MHz": 59.0, "highest_NQR_line_MHz": 12.4}, "La4": {"Vzz_1e21_V_per_m2": 9.23, "asymmetry": 0.77, "isotope": "139La", "quadrupole_coupling_size_MHz": 46.0, "highest_NQR_line_MHz": 9.22}, "Ga1": {"Vzz_1e21_V_per_m2": -3.1, "asymmetry": 0.04, "Vzz_axis": "along c", "isotope": "69Ga", "quadrupole_coupling_size_MHz": 12.8, "highest_NQR_line_MHz": 6.41}, "Ga2": {"Vzz_1e21_V_per_m2": -6.31, "asymmetry": 0.82, "Vzz_axis": "towards a neighbouring O", "isotope": "69Ga", "quadrupole_coupling_size_MHz": 26.1, "highest_NQR_line_MHz": 14.4}, "Ga3": {"Vzz_1e21_V_per_m2": -6.38, "asymmetry": 0.55, "Vzz_axis": "towards a neighbouring O", "isotope": "69Ga", "quadrupole_coupling_size_MHz": 26.4, "highest_NQR_line_MHz": 13.8}, "Ga4": {"Vzz_1e21_V_per_m2": -6.19, "asymmetry": 0.58, "Vzz_axis": "towards a neighbouring O", "isotope": "69Ga", "quadrupole_coupling_size_MHz": 25.6, "highest_NQR_line_MHz": 13.5}, "Ga5": {"Vzz_1e21_V_per_m2": -5.26, "asymmetry": 0.32, "Vzz_axis": "towards a neighbouring O", "isotope": "69Ga", "quadrupole_coupling_size_MHz": 21.8, "highest_NQR_line_MHz": 11.1}, "Ga6": {"Vzz_1e21_V_per_m2": -5.65, "asymmetry": 0.27, "Vzz_axis": "along c (towards a neighbouring O)", "isotope": "69Ga", "quadrupole_coupling_size_MHz": 23.3, "highest_NQR_line_MHz": 11.8}, "Ta": {"Vzz_1e21_V_per_m2": -12.8, "asymmetry": 0.18, "isotope": "181Ta", "quadrupole_coupling_size_MHz": 981, "highest_NQR_line_MHz": 210}, "O1": {"Vzz_1e21_V_per_m2": 5.8, "asymmetry": 0.51, "isotope": "17O", "quadrupole_coupling_size_MHz": 3.59, "highest_NQR_line_MHz": 1.03}, "O2": {"Vzz_1e21_V_per_m2": 5.15, "asymmetry": 0.38, "isotope": "17O", "quadrupole_coupling_size_MHz": 3.19, "highest_NQR_line_MHz": 0.931}, "O3": {"Vzz_1e21_V_per_m2": 5.2, "asymmetry": 0.36, "isotope": "17O", "quadrupole_coupling_size_MHz": 3.22, "highest_NQR_line_MHz": 0.943}, "O4": {"Vzz_1e21_V_per_m2": 4.92, "asymmetry": 0.74, "isotope": "17O", "quadrupole_coupling_size_MHz": 3.04, "highest_NQR_line_MHz": 0.84}, "O5": {"Vzz_1e21_V_per_m2": 5.62, "asymmetry": 0.59, "isotope": "17O", "quadrupole_coupling_size_MHz": 3.48, "highest_NQR_line_MHz": 0.985}, "O6": {"Vzz_1e21_V_per_m2": -4.65, "asymmetry": 0.99, "isotope": "17O", "quadrupole_coupling_size_MHz": 2.88, "highest_NQR_line_MHz": 0.763}, "O7": {"Vzz_1e21_V_per_m2": 5.24, "asymmetry": 0.37, "isotope": "17O", "quadrupole_coupling_size_MHz": 3.24, "highest_NQR_line_MHz": 0.948}, "O8": {"Vzz_1e21_V_per_m2": 5.67, "asymmetry": 0.5, "isotope": "17O", "quadrupole_coupling_size_MHz": 3.51, "highest_NQR_line_MHz": 1.01}, "O9": {"Vzz_1e21_V_per_m2": 4.78, "asymmetry": 0.84, "isotope": "17O", "quadrupole_coupling_size_MHz": 2.96, "highest_NQR_line_MHz": 0.804}, "O10": {"Vzz_1e21_V_per_m2": 4.74, "asymmetry": 0.91, "isotope": "17O", "quadrupole_coupling_size_MHz": 2.93, "highest_NQR_line_MHz": 0.787}, "O11": {"Vzz_1e21_V_per_m2": 6.13, "asymmetry": 0.01, "isotope": "17O", "quadrupole_coupling_size_MHz": 3.8, "highest_NQR_line_MHz": 1.14}, "O12": {"Vzz_1e21_V_per_m2": 5.89, "asymmetry": 0.02, "isotope": "17O", "quadrupole_coupling_size_MHz": 3.65, "highest_NQR_line_MHz": 1.09}, "O13": {"Vzz_1e21_V_per_m2": 4.64, "asymmetry": 0.88, "isotope": "17O", "quadrupole_coupling_size_MHz": 2.87, "highest_NQR_line_MHz": 0.776}, "O14": {"Vzz_1e21_V_per_m2": 4.83, "asymmetry": 0.88, "isotope": "17O", "quadrupole_coupling_size_MHz": 2.99, "highest_NQR_line_MHz": 0.807}}}, "structure": {"cell": {"a": 17.597, "b": 8.241, "c": 10.247, "beta": 125.65}, "sites": [["La", "2a", 0, 0, 0], ["La", "2b", 0, 0.9848, 0.5], ["La", "4c", 0.21, 0.6292, 0.2107], ["La", "4c", 0.2143, 0.6295, 0.714], ["Ga", "2a", 0, 0.4182, 0], ["Ga", "4c", 0.0039, 0.6563, 0.763], ["Ga", "4c", 0.1187, 0.2953, 0.8743], ["Ga", "4c", 0.1218, 0.3004, 0.3654], ["Ga", "4c", 0.1643, 0.9196, 0.4298], ["Ga", "4c", 0.1687, 0.9154, 0.9347], ["Ta", "2b", 0, 0.4162, 0.5], ["O", "4c", 0.0364, 0.2375, 0.158], ["O", "4c", 0.0418, 0.237, 0.6573], ["O", "4c", 0.0683, 0.5702, 0.6837], ["O", "4c", 0.0696, 0.8007, 0.4119], ["O", "4c", 0.0731, 0.5611, 0.1949], ["O", "4c", 0.0771, 0.8003, 0.9297], ["O", "4c", 0.1104, 0.444, 0.4947], ["O", "4c", 0.1073, 0.4555, 0.9843], ["O", "4c", 0.1541, 0.1189, 0.5002], ["O", "4c", 0.1552, 0.1135, 0.0042], ["O", "4c", 0.1655, 0.9138, 0.7555], ["O", "4c", 0.1683, 0.9206, 0.2581], ["O", "4c", 0.2255, 0.3364, 0.879], ["O", "4c", 0.2311, 0.3372, 0.3817]], "relaxed_in": "r²SCAN", "starting_structure": "a calculated one from the Materials Project"}, "ground_state": {"method": "r²SCAN", "program": "dft", "energy_above_hull_meV_per_atom": 2, "magnetic_order": "none"}, "notes_on_the_results": {"notes": ["By Löwdin's projections, Ga2's p orbital along the axis of Vzz holds 0.45 electrons, and the two across it 0.42 each on average; Ga3's p orbital along the axis of Vzz holds 0.45 electrons, and the two across it 0.42 each on average; Ga4's p orbital along the axis of Vzz holds 0.45 electrons, and the two across it 0.42 each on average. These counts move charge from anions to cations, so they compare only between sites with like neighbours, and to about 0.03 electron. In our tests an imbalance of under 0.2 electron followed the gradient poorly.", "Where the asymmetry is near 1, Vzz's sign and axis say little."]}, "run_times": {"this_property": ["r²SCAN single point with electric field gradients (46 atoms, 72 k-points): 42 s on 16 vCPUs (AMD EPYC).", "r²SCAN single point (46 atoms, 72 k-points): 90 s on 16 vCPUs (AMD EPYC).", "Together these used 35 vCPU-minutes."]}}